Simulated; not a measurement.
{"formula": "CdSe", "space_group": "P6_3mc", "property": "relaxed structure and ground state", "method": {"name": "r²SCAN", "program": "VASP 6.6.1", "in_general": "The crystal is relaxed with density functional theory in VASP, a plane-wave PAW code, using r²SCAN, a meta-GGA functional, with spin. DFT starts from a learned potential's guess (PET-MAD or PET-OMat) where that lies near the starting structure, and from the starting structure too where the guess goes far. A few collinear magnetic orders are tried wherever a moment survives, and the relaxation keeps the starting symmetry unless such an order lowers it. All this is at 0 K, for perfectly ordered crystals, without zero-point energy, spin–orbit coupling, a Hubbard U or long-range dispersion forces. VASP gives the energies, forces and stresses, and our own optimiser moves the atoms and the cell, with the stress corrected for the finite cutoff."}, "structure": {"cell": {"a": 4.339, "c": 7.071}, "sites": [["Cd", "2b", "1/3", "2/3", 0], ["Se", "2b", "1/3", "2/3", 0.376]], "relaxed_in": "r²SCAN", "starting_structure": "a measured one from the Crystallography Open Database", "before_relaxation": {"space_group": "P6_3mc", "cell": {"a": 4.299, "c": 7.01}, "sites": [["Cd", "2b", "1/3", "2/3", 0], ["Se", "2b", "1/3", "2/3", 0.3768]]}}, "values": {"volume_Å3_per_atom": 28.82, "density_g_per_cm3": 5.51, "formation_energy_eV_per_atom": -0.765, "cohesive_energy_eV_per_atom": 2.57, "band_gap_eV": 1.09, "least_direct_gap_eV": 1.09, "magnetic_order": "none"}, "measured": ["Measured at an unlisted temperature: a = 4.299 Å and c = 7.010 Å (Freeman et al., Acta Crystallographica A, 1977; COD 9016056). The relaxed volume is 2.8% larger. In the measured cell, the relaxed fractional coordinates put every atom within 0.01 Å of its measured place."], "notes_on_the_results": {"notes": ["Relaxed CdSe: space group P6_3mc, 4 atoms in the primitive cell, 28.82 Å³ per atom, 5.51 g/cm³", "Neighbours: Cd has 4 Se (3 at 2.65 and 1 at 2.66 Å) [CdSe₄ tetrahedron]. Se has 4 Cd (3 at 2.65 and 1 at 2.66 Å).", "Formation energy: −0.765 eV per atom, from hcp Cd (space group P6_3/mmc) and trigonal Se (space group P3_121).", "Cohesive energy: 2.57 eV per atom, from free atoms. The elements' own are Cd 1.07, Se 2.53. These all leave out spin–orbit coupling, which usually lowers a free atom's energy more than a bound one's, and so would probably lower the crystal's cohesive energy by up to about 0.06 eV per atom.", "Magnetism: no moments survive from a start with parallel spins.", "Band gap (r²SCAN): 1.09 eV, direct, at Γ."]}, "run_times": {"this_calculation": ["VASP, r²SCAN single point, 2 runs (4 atoms): 25 s (75 k-points, spin-polarised, light settings) and 36 s (245 k-points) on 4 vCPUs (AMD EPYC).", "The learned potential PET-OMat, finite-difference Hessian to precondition DFT's relaxation (4 atoms): 16 s on 4 vCPUs (AMD EPYC).", "VASP, r²SCAN relaxation (4 atoms, 75 k-points, 3 steps): 59 s on 4 vCPUs (AMD EPYC).", "VASP, r²SCAN single point with band energies (4 atoms, 108 k-points, bands at 67 k-points): 69 s on 4 vCPUs (AMD EPYC).", "Together these used 14 vCPU-minutes."]}}